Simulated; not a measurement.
{"material": "amorphous Si₆₀B₂₂Al₁₈ oxide", "nominal_atomic_percent": {"Al": 6.43, "B": 7.86, "O": 64.29, "Si": 21.43}, "how_its_cells_were_made": "The learned potential PET-MAD-S 1.6 cooled 6 melts of about 98 atoms (starting temperature 4300 to 4500 K) at 120 K/ps, with its pressure corrected to DFT's, to 45% of their starting temperature, and then to 300 K in a few ps. VASP, in r²SCAN+rVV10 without spin, then relaxed each glass's atoms and volume at 0 K. Springs kept the hot anions from pairing. So fast a quench leaves more disorder than a real glass has, and the composition may really crystallise or unmix.", "caution": "Some of these results are doubtful; see the notes after them.", "cell": "Number 5 of 6. One cell's values scatter about the glass's.", "atoms_in_the_cell": {"Al": 6, "B": 8, "O": 63, "Si": 21}, "structure": {"method": "A learned potential's quench, last relaxed in r²SCAN+rVV10 by our DFT code.", "cubic_cell_side_angstrom": 11.583, "positions_angstrom": {"Al": [[7.04, 6.69, 3.06], [9.63, 0.09, 6.53], [2.86, 11.25, 6.83], [2.09, 9.95, 9.22], [5.6, 6.6, 9.1], [3.06, 5.04, 5.81]], "B": [[10.76, 3.22, 0.24], [5.05, 0.18, 1.74], [4.42, 2.16, 10.05], [0.98, 3.97, 7.07], [8.69, 8.67, 1.83], [10.83, 7.58, 0.77], [5.04, 6.87, 5.16], [1.23, 7.56, 10.55]], "O": [[8.72, 0.66, 0.96], [3.24, 10.74, 5.22], [0.12, 10.11, 9.54], [5.63, 0.21, 5.04], [10.36, 0.36, 8.1], [6.09, 3.94, 0.75], [3.98, 3.79, 6.56], [5.99, 7.22, 4.42], [3.94, 3.67, 2.11], [5.16, 9.97, 9.85], [2.12, 0.98, 1.1], [5.16, 1.03, 9.83], [4.13, 2.57, 11.32], [7.99, 9.74, 1.31], [1.95, 8.28, 9.74], [7.96, 5.5, 0.02], [9.99, 8.5, 1.25], [0.37, 10.71, 0.5], [0.01, 2.02, 4.99], [7.21, 11.22, 10.74], [3.37, 9.9, 7.95], [10.81, 2.23, 1.16], [7.99, 3.88, 7.02], [0.54, 0.97, 10.22], [9.61, 3.44, 11.14], [9.3, 1.91, 6.19], [8.58, 2.92, 2.38], [5.15, 7.99, 8.26], [6.56, 5.72, 8.03], [0.91, 0.3, 3.3], [8.26, 7.87, 2.77], [8.06, 11.04, 6.19], [1.68, 2.91, 7.61], [2.54, 10.97, 10.56], [5.42, 1.51, 1.8], [1.42, 6.29, 10.92], [9.01, 5.29, 9.15], [5.8, 10.48, 7.32], [4.73, 10.98, 2.82], [7.35, 2.84, 4.7], [11.11, 6.33, 1.11], [6.75, 1.49, 6.98], [9.74, 3.89, 4.57], [10.81, 11.16, 5.37], [11.18, 3.78, 6.88], [11.57, 8.19, 11.22], [1.4, 11.27, 7.93], [5.51, 6.08, 10.69], [9.94, 0.85, 3.26], [0.26, 4.02, 0.02], [4.07, 6.53, 5.89], [6.07, 6.47, 1.65], [7.72, 5.18, 3.51], [1.55, 5.12, 6.67], [3.31, 1.25, 3.66], [3.59, 1.18, 7.06], [7.35, 3.69, 9.67], [5.01, 11.13, 0.54], [1.88, 5.28, 1.73], [3.91, 2.89, 9.03], [2.79, 4.89, 4.13], [9.57, 10.27, 10.9], [1.55, 2.91, 2.78]], "Si": [[8.55, 4.46, 10.52], [6.34, 5.52, 0.41], [6.54, 11.55, 6.36], [4.94, 9.56, 8.32], [11.22, 0.61, 4.23], [3.33, 2.69, 7.53], [1.99, 1.35, 2.71], [8.35, 10.88, 0.22], [9.49, 1.66, 1.95], [4.92, 2.9, 1.11], [1.47, 0.21, 11.43], [5.6, 11.29, 10.65], [7.69, 4.66, 8.37], [4.22, 0.0, 4.25], [10.51, 3.0, 5.67], [11.09, 9.85, 11.04], [8.32, 3.76, 3.75], [7.71, 2.52, 6.23], [2.55, 4.19, 2.74], [0.13, 0.12, 8.87], [0.81, 5.41, 0.57]]}}, "density": {"method": "The volume that VASP's r²SCAN+rVV10 gave after the learned potential's quench.", "known_error": "It was 4% from the measured density (root mean square) in 45 oxide glasses and dense films.", "caution": "Some of these results are doubtful; see the notes after them.", "g_per_cm3": 1.97, "notes_on_the_results": {"caution": ["In this cell, 11% of the volume lies over 2.2 Å from any atom, where another cell of this glass has 4%. Such holes can put the density, the conductivity and the dielectric constants far under a dense film's."]}}, "thermal_conductivity": {"method": "Calculated by the harmonic theory of Allen and Feldman, in r²SCAN+rVV10 without spin, by our plane-wave PAW DFT code. That relaxed the cell's atoms again at its volume, to 0.003 eV/Å, and found its force constants by perturbation theory, at 500 eV and Γ. They were interpolated to 4×4×4 wavevectors, with the long-ranged forces of the Born charges. A mode's diffusivity sums its couplings to the others by the heat flux, and we gave that sum's delta function a Gaussian's standard deviation of 1.6 meV, which is four spacings of the lower half of the modes. The modes have Bose–Einstein statistics, and the structure is frozen at every temperature. Anharmonicity, the long free paths of sound waves, any electrons' heat and a film's interfaces are left out.", "known_error": "It usually reads low, and it failed its check on films. For about 55 bulk oxide glasses at room temperature, it gave a median 0.8 of the measured value, and 0.65 to 1.1 for eight in ten. About a quarter of those were measured as diffusivities, which we multiplied by our own heat capacities. For 19 oxide and nitride films the median was 0.8 too, but that range was 0.5 to 1.6, and it predicted the changes between one laboratory's films no better than assuming none. In–Zn and In–Ga–Zn oxides read 0.45 to 0.75, and no oxide of Hf or Zr could be checked. Other temperatures are nearly unchecked, and the cold values can be much lower still, as Si₃N₄'s was at 100 K.", "at_300_k_w_per_m_k": 0.669, "along_x_y_and_z_at_300_k_w_per_m_k": [0.638, 0.551, 0.816], "by_temperature_w_per_m_k": {"100 K": 0.339, "150 K": 0.463, "200 K": 0.552, "250 K": 0.618, "300 K": 0.669, "400 K": 0.739, "500 K": 0.783, "600 K": 0.812}}, "dielectric_response": {"method": "Perturbation theory in r²SCAN+rVV10 by our DFT code, on a shifted 2×2×2 mesh, with the ions' part from the harmonic modes at Γ. One soft mode can dominate that part in a cell.", "known_error": "These weren't themselves checked against measurements. In 356 oxide cells both constants were a median 2% above those of a method in VASP, whose static constant erred by about 25% against measured oxides. That one was 1.6 to 1.8 times too high for five of nine films with much La or Zr, and only 0.4 to 0.6 of the four highest measured constants, those of Nb₂O₅, SrTa₂O₆, LaLuO₃ and a bismuth borate.", "electronic_dielectric_constant": 2.05, "static_dielectric_constant": 3.56, "mean_born_charges_e": {"Al": 2.62, "B": 2.11, "O": -1.54, "Si": 3.07}}, "notes_on_the_results": {"caution": ["In this cell, as last relaxed in r²SCAN+rVV10 by our DFT code, boron has only two neighbours within 2 Å at 1 of 8 sites. The learned potential's fast quench often leaves such atoms, which a real glass needn't have. In r²SCAN+rVV10, cells with them typically have a harmonic mode at 1,800 to 2,100 cm⁻¹, which cells without them lack."]}, "run_times": ["r²SCAN+rVV10 relaxation, perturbation theory with a field and Allen–Feldman sums in our DFT code (98 atoms): 1,123 s on 16 vCPUs (AMD EPYC)."]}